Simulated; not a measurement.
{"formula": "MgRuF6", "space_group": "P-31c", "property": "electric field gradients and quadrupole couplings", "method": {"name": "r²SCAN", "program": "dft", "known_error": "In our tests on 74 crystals, none a known magnet or with a U, 83 quadrupole couplings lay typically 10% from the measured ones, but small ones can be far off, and in four salts with nearly degenerate d orbitals Fe's Mössbauer splittings were mostly 1.6 to 3 times too large."}, "notes": ["The gradients are for atoms at rest. Vzz is the tensor's principal value of largest size. A coupling is the size of eQVzz/h, for the isotope's tabulated quadrupole moment Q (Stone, IAEA, INDC(NDS)-0833, 2021).", "The remaining notes are on the crystal's structure and ground state.", "r²SCAN can choose the wrong magnetic order, or give one to a crystal that really has none."], "caution": "The crystal's structure or ground state is in some doubt; see the notes after the results.", "values": {"sites": {"Mg": {"Vzz_1e21_V_per_m2": -0.7, "asymmetry": 0.32, "Vzz_axis": "at 22° to its shortest bond (to F)", "isotope": "25Mg", "quadrupole_coupling_size_MHz": 3.36, "highest_NQR_line_MHz": 0.989}, "Ru": {"Vzz_1e21_V_per_m2": 25.1, "asymmetry": 0.05, "isotope": "101Ru", "quadrupole_coupling_size_MHz": 279, "highest_NQR_line_MHz": 83.8}, "F": {"Vzz_1e21_V_per_m2": 14.9, "asymmetry": 0.22}}}, "structure": {"cell": {"a": 4.913, "c": 9.283}, "sites": [["Mg", "2c", "1/3", "2/3", 0.25], ["Ru", "2b", 0, 0, 0], ["F", "12i", 0.0231, 0.327, 0.1226]], "relaxed_in": "r²SCAN", "starting_structure": "a calculated one from the Alexandria database"}, "ground_state": {"method": "r²SCAN", "program": "dft", "energy_above_hull_meV_per_atom": 9, "magnetic_order": "antiferromagnetic"}, "notes_on_the_results": {"notes": ["The gradients are those of the magnetic state, whose order, uneven filling of the orbitals or slight distortion can give a site a gradient or an asymmetry that the structure's symmetry forbids. Where it makes a site's atoms differ, the largest is given. Vzz runs from +14.4 to +14.9 at F. An NQR line leaves out the hyperfine field of that order, which would split it.", "The remaining notes are on the crystal's structure and ground state.", "The crystal lies 9 meV per atom above another structure of this formula, one built by analogy in space group R-3.", "A distortion to a lower symmetry strains the crystal by up to 0.4% and shifts atoms by up to 0.02 Å, which is averaged out in the structure that is given.", "Without a U, the gap in r²SCAN of a compound with moments on an open d shell can be several times too narrow.", "The ground state leaves out spin–orbit coupling, which is strong on Ru, and can change or remove the moments, and with them the order and any gap."]}, "run_times": {"this_property": ["r²SCAN single point with electric field gradients (32 atoms, 96 k-points, spin-polarised): 56 s on 16 vCPUs (AMD EPYC)."]}}